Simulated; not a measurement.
{"formula": "C17H19ClN2O3", "space_group": "C2", "property": "refractive index and optical absorption", "method": {"name": "r²SCAN+rVV10 by independent particles, moved to HSE06's gap, without excitons, local fields, phonons or spin–orbit coupling", "program": "dft", "known_error": "In our tests on three crystals of molecules or rare-gas atoms the refractive index was 6 to 9% too high, partly because their relaxed cells are denser than the measured ones."}, "notes": ["Local fields, which are strong in a molecule or a molecular ion, would lower the index most along its bonds, and can halve the birefringence, though they hardly changed a carbonate's.", "The onsets rest on HSE06's gap, which is too narrow in such crystals, and leave out excitons, which lower a real edge and so take back much of that error, or reverse it. In our two tests, that gap lay 0.3 and 0.4 eV above the measured edge of absorption.", "Coordinates of k are in the reciprocal axes of the conventional cell.", "The remaining notes are on the crystal's structure and ground state.", "In a crystal of molecules, the gap in r²SCAN+rVV10 was typically 35 to 45% narrower than by G₀W₀ in our tests."], "structure": {"cell": {"a": 14.925, "b": 9.379, "c": 5.316, "beta": 91.89}, "sites": [["C", "2a", 0, 0, 0], ["C", "4c", 0.0269, 0.7755, 0.9], ["C", "4c", 0.0981, 0.9658, 0.6433], ["C", "4c", 0.1061, 0.112, 0.5997], ["C", "4c", 0.1433, 0.8691, 0.4955], ["C", "4c", 0.1596, 0.16, 0.4109], ["C", "4c", 0.189, 0.5251, 0.0563], ["C", "4c", 0.1981, 0.9174, 0.3064], ["C", "4c", 0.2072, 0.0637, 0.265], ["H", "2a", 0, 0.1156, 0], ["H", "4c", 0.0047, 0.3813, 0.1482], ["H", "4c", 0.0509, 0.6869, 0.7922], ["H", "4c", 0.0712, 0.1896, 0.711], ["H", "4c", 0.1373, 0.7554, 0.5258], ["H", "4c", 0.1496, 0.5901, 0.1809], ["H", "4c", 0.1441, 0.4614, 0.9347], ["H", "4c", 0.1646, 0.2732, 0.3744], ["H", "4c", 0.2329, 0.8401, 0.1943], ["H", "4c", 0.2333, 0.4552, 0.1681], ["O", "2a", 0, 0.3194, 0], ["O", "4c", 0.2402, 0.6217, 0.9104], ["N", "4c", 0.0433, 0.9162, 0.8396], ["Cl", "2b", 0, 0.4903, 0.5]], "relaxed_in": "r²SCAN+rVV10", "starting_structure": "a measured one from the Crystallography Open Database"}, "values": {"refractive_index_at_long_wavelengths": 1.82, "electronic_permittivity": 3.33, "refractive_index_at_589_nm": 1.89, "refractive_index_at_589_nm_by_polarisation": {"at 40° from a": 1.56, "along b": 1.89, "at 38° from c": 2.18}, "birefringence_at_long_wavelengths": 0.519, "birefringence_at_589_nm": 0.628, "abbe_number": 15, "onset_of_direct_absorption_at_1_per_μm_eV": 3.92, "onset_above_band_gap_eV": 0.08, "onset_of_direct_absorption_at_10_per_μm_eV": 3.92, "direct_absorption_at_589_nm_per_μm": 0, "efficiency_of_an_ideal_solar_cell_0.5_μm_thick_by_direct_absorption_percent": 0.1}, "ground_state": {"method": "r²SCAN+rVV10", "program": "dft", "energy_above_hull_meV_per_atom": 210, "magnetic_order": "none"}, "notes_on_the_results": {"notes": ["Every transition is moved up by 0.76 eV, which makes the least direct gap 3.92 eV, as in HSE06. The band gap in HSE06 is 3.84 eV, and without phonons nothing is absorbed between the two.", "The transition across r²SCAN+rVV10's least direct gap, at the zone-boundary point k = (1, 0, −0.5), is allowed: its Kane energy 2|p|²/m is 1.98 eV, as a mean over polarisations.", "Some polarisation reaches 1 per μm at 3.92 eV, and at 4.31 eV all of them do, a spread of 0.39 eV. The first polarisation lies at 43° from c and the last nearly perpendicular to the bc plane, 55° apart.", "Up to 11 eV, the mean ε₂, smoothed by 0.1 eV, has 5 peaks, of which the lowest in energy and the most prominent are 6.2 at 4.0 eV, 3.1 at 5.3 eV, 2.8 at 5.9 eV and 2.2 at 7.7 eV.", "The remaining notes are on the crystal's structure and ground state.", "Its volume ends 7% smaller than in the measured structure from which it began. The calculation leaves out thermal and zero-point expansion."]}, "run_times": {"this_property": ["HSE06 single point with band energies (42 atoms, 18 k-points, bands at 6 k-points): 20 s on 16 vCPUs (AMD EPYC).", "r²SCAN+rVV10 single point with independent-particle optics (42 atoms, 48 k-points, 12-point k-mesh for the optics, 156 bands, k·p interpolation between the k-points): 28 s on 16 vCPUs (Intel Xeon).", "r²SCAN+rVV10 single point with independent-particle optics (42 atoms, 48 k-points, 1 k-point for the optics, 58 empty bands): 17 s on 16 vCPUs (AMD EPYC).", "Together these used 17 vCPU-minutes."]}}